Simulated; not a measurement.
{"formula": "AgNiAuO4", "space_group": "Imma", "property": "band gap", "method": {"name": "HSE06, without phonons or spin–orbit coupling", "program": "dft", "known_error": "In our tests on 44 magnetic insulators of 3d metals, HSE06 missed the measured gap, mostly an edge of absorption, by 0.7 eV on average, and was usually too wide."}, "notes": ["Those differ slightly, which adds to the error of any difference between the runs, and can by itself fail a check.", "The least direct gap is taken within one spin.", "HSE06's band edges were sought on its k-mesh, at points where the ground state's bands lie at or near their edges, and where its own levels pointed to a narrower gap. So a place that symmetry doesn't fix is usually taken from those bands, and is only rough.", "HSE06 can hold up moments and open a false gap in a compound that is really a metal, as many with one d electron or a mixed valence are.", "HSE06 with spin–orbit coupling isn't set up here for magnets.", "Spin–orbit coupling, which is left out, may change this gap.", "Coordinates of k are in the reciprocal axes of the conventional cell.", "The remaining notes are on the crystal's structure and ground state.", "r²SCAN+U can choose the wrong magnetic order, or give one to a crystal that really has none."], "caution": "Some of these results are doubtful; see the notes after them.", "structure": {"cell": {"a": 6.031, "b": 6.475, "c": 8.878}, "sites": [["Ag", "4e", 0, 0.25, 0.6519], ["Ni", "4c", 0.25, 0.25, 0.25], ["Au", "4a", 0, 0, 0], ["O", "8h", 0, 0.044, 0.2255], ["O", "8i", 0.214, 0.25, 0.008]], "relaxed_in": "r²SCAN+U (U = 2.4 eV on Ni)", "starting_structure": "a calculated one from the Alexandria database"}, "values": {"band_gap_eV": 0.23, "gap_type": "between opposite spins", "valence_top_at": "Γ", "conduction_bottom_at": "near k = (0.47, 0.31, 0.03)", "least_direct_gap_eV": 0.5, "least_direct_gap_at": "near k = (0.41, 0, 0)", "band_gap_with_spin_orbit_eV": null, "sizes_of_the_largest_moments_within_atomic_spheres_μB": {"Ni": 1.69}}, "ground_state": {"method": "r²SCAN+U", "program": "dft", "energy_above_hull_meV_per_atom": 120, "band_gap_eV": 0.0, "band_gap_with_spin_orbit_eV": 0.0, "magnetic_order": "ferromagnetic", "kind_of_order_is_decided_in_this_method": false}, "notes_on_the_results": {"notes": ["The valence top is in the majority spin, and the conduction bottom in the other.", "HSE06's run for the gap ends with other moments than the ground state's: the net moment per formula unit goes from 1.70 to 2.00 μB.", "The remaining notes are on the crystal's structure and ground state.", "The magnetic order is undecided, since the lowest states are too close to rank with confidence.", "The crystal comes out as a metal with its U, which suits insulators: a U favours moments, and an order of charges or orbitals that would open a gap can be missed."]}, "run_times": {"this_property": ["HSE06 single point with band energies, 4 runs (14 atoms, 108 k-points, spin-polarised): from 95 s to 1.9 min (both of those: bands at 7 k-points) on 16 vCPUs (AMD EPYC), summing to 7.2 min.", "PBEsol+U single point, 2 runs (14 atoms, 16 k-points, spin-polarised): 7 to 8 s each on 4 vCPUs (AMD EPYC).", "PBEsol+U search for the lowest filling of the orbitals (14 atoms, 16 k-points, spin-polarised, light settings): 16 s on 4 vCPUs (AMD EPYC).", "HSE06 single point with band energies (14 atoms, 108 k-points, bands at 7 k-points, spin-polarised): 6.6 min on 16 vCPUs (AMD EPYC).", "Together these used 3.7 vCPU-hours."]}}